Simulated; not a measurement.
{"formula": "Mn2NiAl", "space_group": "F-43m", "property": "magnetic ground state among collinear orders", "method": {"name": "r²SCAN", "program": "dft", "known_error": "On metals of V to Ni other than oxides and halides in our tests, it told rightly whether a magnet has a net moment or is an antiferromagnet in 82 of 96, made strong magnets' net moments 14% too large on average, and gave moments to 13 of 22 that have no magnetic order. Its competing phases and elements may have used any of our builds. Put on one zero, their energies agreed within 0.13 meV per atom in nine of ten, but about one magnetic run in fifty ended in another state."}, "notes": ["The moments are spins alone, and a site's is that within a sphere whose radius is about 0.4 of its atom's shortest bond.", "A label such as Mn1 counts that element's sites, in the structure's order.", "Moments that are too large can reverse the polarisation's sign, as they do in iron.", "In our tests r²SCAN made most magnetic metals' net moments too large, a few by over half. A weak moment can be several times too large, and even a large one may not be real.", "r²SCAN's large moments on Mn made several metals' volumes over 5% too large in our tests."], "caution": "Some of these results are doubtful; see the notes after them.", "structure": {"cell": {"a": 5.904}, "sites": [["Mn", "4a", 0, 0, 0], ["Mn", "4c", 0.25, 0.25, 0.25], ["Ni", "4b", 0.5, 0.5, 0.5], ["Al", "4d", 0.75, 0.75, 0.75]], "relaxed_in": "r²SCAN", "starting_structure": "a calculated one from the Open Quantum Materials Database"}, "values": {"magnetic_order": "ferrimagnetic", "kind_of_order_is_decided_in_this_method": true, "net_moment_μB_per_formula_unit": 0.61, "magnetisation_T": 0.14, "site_moments_μB": {"Mn1": -3.32, "Mn2": 3.64, "Ni": 0.23}, "spin_polarisation_at_fermi_level_percent": -10, "list_of_orders": [{"order": "the ground state's order (spins opposed in all of the Mn1–Mn2 pairs at 2.60 Å, none of the Mn1–Mn1 pairs at 4.25 Å and none of the Mn2–Mn2 pairs at 4.25 Å)", "energy_meV_per_magnetic_atom": -144}, {"order": "spins opposed in half of the Mn1–Mn2 pairs at 2.60 Å, 2/3 of the Mn1–Mn1 pairs at 4.25 Å and none of the Mn2–Mn2 pairs at 4.25 Å", "energy_meV_per_magnetic_atom": -62}, {"order": "spins opposed in 1/4 of the Mn1–Mn2 pairs at 2.60 Å, half of the Mn1–Mn1 pairs at 4.25 Å and none of the Mn2–Mn2 pairs at 4.25 Å", "energy_meV_per_magnetic_atom": -43}, {"order": "parallel spins", "energy_meV_per_magnetic_atom": 0}]}, "ground_state": {"method": "r²SCAN", "program": "dft", "energy_above_hull_meV_per_atom": 32}, "notes_on_the_results": {"notes": ["By their coarse meshes of k-points, the list's energies can be several meV off.", "The polarisation is averaged over about 0.1 eV, and is negative since it favours the minority spin.", "Another structure of this formula, one from our own calculations in space group P4/nmm, lies 32 meV per atom below the crystal.", "Spins are opposed in all of the Mn1–Mn2 pairs at 2.56 Å.", "This is the lowest state found from nine collinear starts. The list's distances and energies, per Mn, are from rougher runs with fewer k-points, on the structure relaxed from parallel spins. With the two compared states relaxed and with the full k-points, this state lies 166 meV per Mn below parallel spins. The list leaves out further states, from −40 up."]}}